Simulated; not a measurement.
{"formula": "C15H11N3O3", "space_group": "Cc", "property": "orbital make-up of the electronic states", "method": {"name": "r²SCAN+rVV10, with Löwdin's projections of the states", "program": "our DFT code", "known_error": "In our tests on 61 crystals, our DFT code and VASP agreed within 0.05 eV on a centre and 1 point on a share nine times in ten, but another choice of orbitals often changes a share by 10 to 60% of itself, and typically moves a centre by 0.1 eV, or by 0.3 for an early metal's d and 0.7 for a metal's p."}, "notes": ["Our DFT code projects the states on free atoms' orbitals, made orthogonal by Löwdin's method, and our own script averages over energy, so counts and shares are approximate.", "A shell's centre is the mean energy of the middle 80% of its filled states, over all its element's atoms, and its marks are the means around their 10% and 90% points. Its count includes its share of the bonds, so a formally empty shell has one too.", "Energies are from the valence-band top, and states are counted down to −12 eV. A shell may have gaps between its marks, so its centre is a mean and needn't be a level. Weight in a distant band can pull a mark far out, and the centre too.", "The shares of the highest filled and the lowest empty state are means over any states that are degenerate with them. Those within 0.3 eV can differ, since a flatter band nearby can outweigh that state.", "The rest of the states lies in shells that aren't named, such as most elements' outer s, or in no orbital, as between the atoms."], "caution": "Some of these results are doubtful; see the notes after them.", "structure": {"cell": {"a": 13.214, "b": 4.643, "c": 20.288, "beta": 98.03}, "sites": [["C", "4a", 0, 0.0538, 0], ["C", "4a", 0.0054, 0.2184, 0.7815], ["C", "4a", 0.0287, 0.4503, 0.8252], ["C", "4a", 0.0539, 0.4034, 0.5869], ["C", "4a", 0.0815, 0.1109, 0.7451], ["C", "4a", 0.0974, 0.0697, 0.5043], ["C", "4a", 0.1243, 0.297, 0.5487], ["C", "4a", 0.1488, 0.0269, 0.7153], ["C", "4a", 0.2294, 0.1158, 0.4312], ["C", "4a", 0.3351, 0.2964, 0.3128], ["C", "4a", 0.36, 0.07, 0.3573], ["C", "4a", 0.407, 0.4012, 0.2753], ["C", "4a", 0.4295, 0.4477, 0.0379], ["C", "4a", 0.4568, 0.2179, 0.0805], ["C", "4a", 0.4569, 0.0543, 0.8626], ["H", "4a", 0.0738, 0.4243, 0.1223], ["H", "4a", 0.1035, 0.5483, 0.8296], ["H", "4a", 0.1585, 0.2581, 0.9527], ["H", "4a", 0.2004, 0.3873, 0.5546], ["H", "4a", 0.2072, 0.0445, 0.1875], ["H", "4a", 0.2592, 0.3886, 0.3065], ["H", "4a", 0.2911, 0.2621, 0.9044], ["H", "4a", 0.3533, 0.5359, 0.0335], ["H", "4a", 0.3872, 0.4229, 0.7409], ["H", "4a", 0.4755, 0.2332, 0.8964], ["H", "4a", 0.4797, 0.2716, 0.4652], ["O", "4a", 0.2314, 0.3821, 0.4331], ["O", "4a", 0.2979, 0.2242, 0.1149], ["O", "4a", 0.4041, 0.1115, 0.6532], ["N", "4a", 0.1651, 0.0449, 0.9643], ["N", "4a", 0.2897, 0.0453, 0.8965], ["N", "4a", 0.3817, 0.1029, 0.1189]], "relaxed_in": "r²SCAN+rVV10", "starting_structure": "a measured one from the Crystallography Open Database"}, "values": {"filled_shells": {"C 2p": {"electrons_per_atom": 2.7, "centre_eV": -4.94, "lower_mark_eV": -9.8, "upper_mark_eV": -1.1}, "H 1s": {"electrons_per_atom": 0.6, "centre_eV": -6.66, "lower_mark_eV": -10.3, "upper_mark_eV": -3.6}, "O 2p": {"electrons_per_atom": 4.5, "centre_eV": -3.84, "lower_mark_eV": -8.5, "upper_mark_eV": -1.7}, "N 2p": {"electrons_per_atom": 3.1, "centre_eV": -6.63, "lower_mark_eV": -10.3, "upper_mark_eV": -1.3}}, "shares_within_0.3_eV_of_the_valence_band_top_percent": {"C 2p": 80, "N 2p": 16, "O 2p": 2, "the rest": 1}, "shares_within_0.3_eV_of_the_conduction_band_bottom_percent": {"O 2p": 40, "C 2p": 30, "N 2p": 27, "the rest": 3}, "shares_of_the_highest_filled_state_percent": {"C 2p": 81, "N 2p": 15, "O 2p": 2, "the rest": 1}, "shares_of_the_lowest_empty_state_percent": {"O 2p": 40, "C 2p": 29, "N 2p": 27, "the rest": 3}}, "ground_state": {"method": "r²SCAN+rVV10", "program": "our DFT code", "energy_above_hull_meV_per_atom": 355, "magnetic_order": "none"}, "notes_on_the_results": {"notes": ["What a shell has below the lowest energy that is counted, as in the 2s bands of N, O and F, is left out, so its count can be short. That limit may run through a band here, so the marks and centres of H 1s and N 2p may depend on it.", "The remaining notes are on the crystal's structure and ground state.", "Its volume ends 7% smaller than in the measured structure from which it began. The calculation leaves out thermal and zero-point expansion.", "In our tests on crystals of molecules, so narrow a gap in r²SCAN+rVV10 was typically 25 to 40% narrower than HSE06's, which may itself be too narrow."]}, "run_times": {"this_property": ["Our DFT code, r²SCAN+rVV10 single point with density of states (64 atoms, 108 k-points, 507-point k-mesh for the density of states): 4.3 min on 16 vCPUs (AMD EPYC)."]}}